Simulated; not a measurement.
{"material": "amorphous SiO₂/largely crystalline HfO₂ with an oxide layer of 75% Ba and 25% Yb", "family": "dipole layers between amorphous silica and largely crystalline hafnia", "design": {"dopant": "Yb", "codopant": "Ba", "share": 75}, "added_cations_1e14_per_cm2": {"Ba": 5.44, "Yb": 1.81}, "method": "Learned potentials made this structure. NEP89 quenched the two films, and PET-MAD relaxed them, and then, with every mass set to 25 u, melted the middle of the stack at 5000 K, held it at 3200 K for 4.5 ps, cooled it to 1400 K in 9 ps and then to 100 K, and relaxed it. r²SCAN in VASP at 420 eV (PAW, Γ point, dipole correction) then relaxed it for up to 12 steps, towards 0.12 eV/Å. Atoms tagged 0 stayed where the potentials put them, and those tagged 2 moved as one body. A threshold shift is the vacuum step of a blank, which is the same stack with a layer of HfO₂, less this stack's. The learned potential is poor for open 4f shells, so it melted Lu in place of Yb, and only the DFT relaxation tells the two apart. There Yb is trivalent, with its 4f electrons held in the core, so their levels are left out of the gap. Our DFT code has no PAW file of Eu, Gd or Yb with 4f in the core, so VASP calculated these cells. The undoped ones are our DFT code's.", "check_against_measurements": "This method missed its check: for six elements, differences between mean shifts were 0.32 V off, where 0.25 was allowed and predicting no change gives 0.44. That supports a large change's direction, and not its size. The other quantities are unchecked. No measured shift was compared for Ba. No measured shift was compared for Yb.", "limits": "There is no silicon channel, gate metal or fixed charge, and the layer was put at the interface by hand. The potentials have no explicit long-range electrostatics. PET-MAD's energies favour large dipoles more than r²SCAN's do, so it probably exaggerates differences between layers. The slab's free faces can set its gap. The melt's height is fixed by an assumed volume for each oxide, which the added thickness mostly repeats.", "note": "This is one small glass. Its step scatters from glass to glass by 0.6 to 1.2 V, depending on the layer, so only the mean of many is a prediction. A state's shares are of its weight inside VASP's PAW spheres, and another division would give other shares.", "zero_of_the_shifts": "The blank only adds HfO₂ to HfO₂, which should shift nothing, yet its vacuum step lies 0.26 ± 0.05 V from that of the stack with no layer, for an unknown cause. So the zero of these shifts is unsure by about that much, and those from the blank were mostly more negative than the measured ones.", "threshold_shift_of_all_cells_V": {"mean": -1.179, "standard_error": 0.086, "cells": 127, "mean_from_the_stack_with_no_layer": -0.911}, "r2SCAN": {"vacuum_step_hafnia_less_silica_eV": 1.799, "slab_gap_eV": 2.342, "highest_filled_state_shares": {"O": 0.95, "Si": 0.0, "Hf": 0.05, "Ba": 0.0, "Yb": 0.0}, "lowest_empty_state_shares": {"O": 0.56, "Si": 0.31, "Hf": 0.0, "Ba": 0.04, "Yb": 0.1}, "threshold_shift_V": -3.165, "largest_force_left_eV_per_angstrom": 0.291, "dopants": {"Ba": {"effective_coordination_number": 4.74, "oxygen_bond_angstrom": 2.61, "share_of_its_oxygens_on_Si": 0.41, "share_of_its_oxygens_on_Hf": 0.73}, "Yb": {"effective_coordination_number": 4.44, "oxygen_bond_angstrom": 2.142, "share_of_its_oxygens_on_Si": 0.44, "share_of_its_oxygens_on_Hf": 0.56}}, "Si_O_Si_bridges": 42, "oxygens_on_one_Si": 12, "O_O_bonds": 0}, "structure_from_the_learned_potentials": {"cell_angstrom": [10.5, 10.5, 30.0], "elements": "O O O O O Si Si O Si Si Si Si O O O O O O Si O O O Si O Si Si O Si Si O O O O O O Si O O O O Si O O O O Si Si Si O O O Si Si Si O O O O O O O Si O O O Si O O Si Si O O Hf O O O Hf Hf O O O O Hf O O Hf O O Hf O Hf O O O Hf O O O O O Hf Hf O O O O O O O Hf O O O O O O O Hf Hf Hf Hf O O O O O Hf O O Hf Hf O O Hf Hf O O Hf Hf O Hf Hf O O O O O Ba O O Ba Ba O Ba Ba Yb Yb O O Ba O", "tags": "00011101110100101100001110110011101000110001010010101100001001111000111112211211212111211122221112222112222221121112112221112222221211211211122111111111111111111", "positions_angstrom": [[0.65, 7.372, 8.845], [7.923, 1.244, 9.074], [8.606, 9.774, 6.06], [2.68, 0.726, 14.101], [0.631, 9.33, 10.633], [8.204, 6.574, 10.066], [7.054, 9.508, 6.503], [7.079, 6.348, 11.135], [8.058, 2.832, 9.419], [4.937, 8.048, 16.212], [3.577, 5.791, 7.436], [5.799, 1.021, 11.849], [9.646, 9.429, 8.368], [1.666, 3.479, 5.508], [8.971, 7.968, 10.377], [0.365, 2.667, 7.607], [1.307, 3.954, 18.521], [2.53, 6.583, 11.318], [6.63, 6.561, 7.238], [2.725, 1.775, 7.13], [2.504, 6.864, 6.836], [7.392, 6.573, 8.683], [3.243, 10.401, 12.889], [4.859, 10.464, 12.64], [6.249, 6.456, 12.519], [6.426, 0.661, 8.811], [5.748, 0.546, 10.273], [10.153, 4.25, 10.945], [10.016, 9.482, 6.8], [9.395, 3.806, 5.736], [9.435, 2.947, 10.263], [9.4, 5.479, 10.216], [7.224, 1.408, 12.477], [0.58, 0.2, 6.617], [5.98, 4.714, 12.572], [1.262, 1.297, 7.62], [8.175, 3.65, 8.049], [7.003, 2.709, 5.809], [6.748, 3.472, 10.334], [4.037, 4.474, 10.832], [0.353, 3.848, 6.46], [1.536, 0.612, 9.048], [5.041, 6.431, 7.527], [4.908, 2.418, 11.927], [3.737, 4.37, 6.69], [3.471, 7.908, 11.575], [5.783, 1.675, 6.119], [3.136, 2.977, 6.125], [9.872, 4.029, 12.516], [4.432, 2.27, 5.392], [3.199, 8.954, 10.291], [7.929, 3.869, 6.462], [2.658, 5.234, 10.415], [2.005, 10.143, 10.296], [6.676, 9.743, 8.076], [6.801, 7.912, 6.334], [5.627, 1.62, 7.753], [6.175, 0.134, 5.677], [3.528, 7.978, 17.066], [0.434, 5.36, 7.077], [0.163, 8.031, 6.383], [10.236, 8.525, 9.554], [2.451, 0.567, 11.555], [4.75, 6.877, 15.134], [4.916, 7.292, 11.987], [0.928, 6.899, 7.29], [2.892, 5.455, 8.867], [7.207, 5.324, 6.352], [5.427, 3.808, 11.294], [1.499, 3.343, 16.993], [1.31, 4.346, 10.756], [1.512, 4.232, 15.646], [8.513, 5.255, 20.407], [1.51, 0.143, 22.596], [10.255, 8.248, 24.606], [6.743, 6.54, 20.98], [6.608, 10.212, 17.155], [3.258, 1.56, 23.079], [0.311, 8.381, 15.58], [10.23, 1.33, 20.97], [6.759, 0.19, 24.55], [1.835, 9.252, 18.758], [10.256, 6.808, 23.082], [1.761, 6.535, 18.829], [6.392, 7.861, 17.004], [6.646, 7.802, 19.319], [5.006, 7.923, 22.792], [3.277, 9.23, 20.783], [1.49, 10.343, 20.466], [10.194, 9.354, 20.377], [5.007, 9.396, 24.18], [8.518, 5.394, 22.596], [3.257, 0.19, 24.552], [8.504, 7.92, 22.794], [3.358, 2.514, 19.215], [8.111, 6.418, 18.796], [5.019, 6.498, 18.992], [6.753, 8.249, 24.608], [5.007, 2.674, 22.788], [6.758, 5.439, 24.551], [5.007, 4.145, 24.179], [1.446, 5.345, 20.381], [6.766, 9.222, 20.843], [10.26, 5.439, 24.556], [3.257, 5.441, 24.554], [3.258, 8.25, 24.606], [8.518, 0.143, 22.596], [1.509, 5.393, 22.596], [10.259, 0.188, 24.554], [10.269, 2.503, 19.273], [3.301, 1.301, 20.961], [8.508, 2.671, 22.794], [3.255, 6.543, 20.94], [5.07, 9.136, 18.885], [6.831, 4.051, 20.642], [1.506, 7.921, 22.795], [3.164, 4.052, 20.506], [3.277, 7.852, 19.196], [3.256, 6.81, 23.081], [6.755, 6.81, 23.082], [1.508, 9.395, 24.181], [5.097, 9.668, 15.873], [4.928, 1.218, 19.031], [5.099, 3.761, 18.837], [5.012, 0.147, 22.595], [10.259, 2.998, 24.603], [8.508, 9.394, 24.181], [6.756, 3.0, 24.605], [1.51, 2.671, 22.792], [1.51, 4.144, 24.181], [8.501, 10.364, 20.459], [3.26, 2.999, 24.605], [6.775, 1.3, 20.892], [4.992, 5.133, 20.47], [6.756, 1.561, 23.08], [10.22, 4.039, 20.524], [6.613, 1.746, 17.284], [8.511, 4.145, 24.18], [4.979, 10.368, 20.55], [8.666, 1.246, 18.925], [6.733, 2.521, 19.245], [10.259, 1.558, 23.079], [5.008, 5.396, 22.594], [10.234, 6.484, 20.908], [7.847, 9.362, 18.591], [2.915, 2.537, 17.129], [8.407, 3.642, 18.5], [2.402, 10.459, 16.621], [0.197, 2.307, 16.965], [8.123, 0.055, 15.951], [2.106, 6.757, 15.252], [10.162, 7.954, 18.141], [7.983, 3.43, 15.083], [8.865, 8.847, 14.239], [6.509, 5.233, 16.703], [8.575, 2.085, 16.582], [7.89, 3.367, 13.127], [1.535, 1.386, 19.126], [2.905, 8.773, 12.853], [1.912, 3.005, 13.468], [7.176, 6.852, 13.708]]}, "structure_after_r2SCAN": {"cell_angstrom": [10.5, 10.5, 30.0], "elements": "O O O O O Si Si O Si Si Si Si O O O O O O Si O O O Si O Si Si O Si Si O O O O O O Si O O O O Si O O O O Si Si Si O O O Si Si Si O O O O O O O Si O O O Si O O Si Si O O Hf O O O Hf Hf O O O O Hf O O Hf O O Hf O Hf O O O Hf O O O O O Hf Hf O O O O O O O Hf O O O O O O O Hf Hf Hf Hf O O O O O Hf O O Hf Hf O O Hf Hf O O Hf Hf O Hf Hf O O O O O Ba O O Ba Ba O Ba Ba Yb Yb O O Ba O", "tags": "00011101110100101100001110110011101000110001010010101100001001111000111112211211212111211122221112222112222221121112112221112222221211211211122111111111111111111", "positions_angstrom": [[0.65, 7.372, 8.845], [7.923, 1.244, 9.074], [8.606, 9.774, 6.06], [2.496, 0.67, 14.057], [0.613, 9.359, 10.63], [8.18, 6.598, 10.09], [7.054, 9.508, 6.503], [7.109, 6.45, 11.227], [7.989, 2.839, 9.422], [3.942, 7.662, 16.0], [3.577, 5.791, 7.436], [5.743, 0.969, 11.829], [9.646, 9.429, 8.368], [1.666, 3.479, 5.508], [8.954, 7.992, 10.358], [0.365, 2.667, 7.607], [0.188, 3.726, 18.191], [2.373, 6.548, 11.255], [6.63, 6.561, 7.238], [2.725, 1.775, 7.13], [2.504, 6.864, 6.836], [7.392, 6.573, 8.683], [3.208, 10.346, 12.922], [4.837, 10.446, 12.688], [6.065, 6.374, 12.464], [6.426, 0.661, 8.811], [5.727, 0.475, 10.252], [10.068, 4.274, 11.004], [10.016, 9.482, 6.8], [9.395, 3.806, 5.736], [9.288, 2.98, 10.361], [9.35, 5.494, 10.218], [7.18, 1.402, 12.391], [0.58, 0.2, 6.617], [5.916, 4.654, 12.401], [1.262, 1.297, 7.62], [8.175, 3.65, 8.049], [7.003, 2.709, 5.809], [6.583, 3.438, 10.162], [3.887, 4.39, 10.826], [0.353, 3.848, 6.46], [1.536, 0.612, 9.048], [5.041, 6.431, 7.527], [4.835, 2.345, 11.84], [3.737, 4.37, 6.69], [3.338, 7.85, 11.51], [5.783, 1.675, 6.119], [3.136, 2.977, 6.125], [9.781, 4.143, 12.569], [4.432, 2.27, 5.392], [3.128, 8.885, 10.203], [7.929, 3.869, 6.462], [2.539, 5.19, 10.396], [2.015, 10.135, 10.293], [6.676, 9.743, 8.076], [6.801, 7.912, 6.334], [5.627, 1.62, 7.753], [6.175, 0.134, 5.677], [2.579, 7.751, 16.91], [0.434, 5.36, 7.077], [0.163, 8.031, 6.383], [10.24, 8.534, 9.566], [2.524, 0.543, 11.517], [3.728, 6.372, 15.054], [4.781, 7.174, 11.822], [0.928, 6.899, 7.29], [2.892, 5.455, 8.867], [7.207, 5.324, 6.352], [5.301, 3.73, 11.183], [0.434, 2.931, 16.771], [1.198, 4.298, 10.686], [0.46, 3.759, 15.385], [7.471, 5.08, 20.281], [0.457, -0.059, 22.382], [9.202, 8.046, 24.392], [5.694, 6.315, 20.787], [5.672, 9.8, 16.812], [2.205, 1.357, 22.866], [-0.448, 8.226, 15.471], [9.174, 1.146, 20.773], [5.706, -0.012, 24.337], [0.832, 9.061, 18.576], [9.203, 6.606, 22.869], [0.759, 6.32, 18.572], [5.364, 7.56, 16.866], [5.597, 7.582, 19.153], [3.953, 7.72, 22.578], [2.251, 9.031, 20.61], [0.474, 10.157, 20.284], [9.16, 9.189, 20.185], [3.954, 9.194, 23.967], [7.465, 5.192, 22.383], [2.204, -0.012, 24.338], [7.451, 7.718, 22.581], [2.317, 2.286, 19.02], [7.093, 6.2, 18.638], [3.977, 6.286, 18.84], [5.7, 8.046, 24.395], [3.954, 2.472, 22.575], [5.705, 5.237, 24.338], [3.954, 3.943, 23.966], [0.402, 5.154, 20.177], [5.734, 9.004, 20.654], [9.207, 5.237, 24.342], [2.204, 5.239, 24.34], [2.205, 8.048, 24.393], [7.465, -0.06, 22.383], [0.456, 5.191, 22.383], [9.206, -0.014, 24.34], [9.221, 2.261, 19.081], [2.242, 1.092, 20.762], [7.454, 2.469, 22.58], [2.174, 6.339, 20.724], [4.037, 8.916, 18.725], [5.825, 3.83, 20.338], [0.453, 7.719, 22.582], [2.088, 3.866, 20.246], [2.27, 7.668, 19.043], [2.202, 6.608, 22.868], [5.702, 6.608, 22.869], [0.454, 9.193, 23.968], [4.176, 9.226, 15.503], [3.875, 1.04, 18.886], [4.05, 3.538, 18.614], [3.959, -0.055, 22.382], [9.206, 2.796, 24.39], [7.454, 9.192, 23.968], [5.702, 2.798, 24.391], [0.457, 2.469, 22.578], [0.456, 3.942, 23.967], [7.443, 10.163, 20.282], [2.206, 2.797, 24.392], [5.741, 1.087, 20.672], [3.957, 4.896, 20.258], [5.703, 1.359, 22.867], [9.142, 3.858, 20.243], [5.565, 1.284, 17.065], [7.457, 3.943, 23.967], [3.952, 10.164, 20.362], [7.635, 1.015, 18.742], [5.656, 2.253, 18.991], [9.205, 1.356, 22.866], [3.955, 5.193, 22.381], [9.212, 6.297, 20.68], [6.814, 9.114, 18.392], [1.895, 2.223, 16.932], [7.288, 3.31, 18.066], [1.437, 10.098, 16.339], [-0.824, 1.866, 16.79], [7.214, -0.302, 15.703], [1.006, 6.254, 15.757], [9.108, 7.815, 18.053], [7.337, 3.286, 14.972], [8.334, 8.796, 13.975], [5.768, 4.994, 16.574], [7.555, 1.771, 16.447], [7.772, 3.364, 13.092], [0.49, 1.217, 18.974], [2.838, 8.744, 12.764], [1.994, 3.031, 13.651], [6.741, 6.736, 13.814]]}, "run_times": ["melt and quench of 2 cells with the learned potential PET-MAD, 64 runs (161 atoms): 2,278 to 5,481 s each on 4 vCPUs (AMD EPYC, Intel Xeon).", "r²SCAN relaxation in VASP, 127 runs (161 atoms): 1,347 to 9,140 s each on 16 vCPUs (AMD EPYC, Intel Xeon).", "HSE06 single point in VASP, 4 runs (161 atoms): 1,898 to 2,344 s each on 16 vCPUs (AMD EPYC)."]}